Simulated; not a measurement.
{"formula": "HfCo", "space_group": "Pm-3m", "property": "relaxed structure and ground state", "method": {"name": "revPBE", "program": "dft", "in_general": "The crystal is relaxed with density functional theory in a plane-wave PAW code, using revPBE, a GGA functional, with spin. DFT starts from a learned potential's guess (PET-MAD or PET-OMat) where that lies near the starting structure, and from the starting structure too where the guess goes far. A few collinear magnetic orders are tried wherever a moment survives, and the relaxation keeps the starting symmetry unless such an order lowers it. All this is at 0 K, for perfectly ordered crystals, without zero-point energy, spin–orbit coupling, a Hubbard U or long-range dispersion forces."}, "structure": {"cell": {"a": 3.19}, "sites": [["Hf", "1a", 0, 0, 0], ["Co", "1b", 0.5, 0.5, 0.5]], "relaxed_in": "revPBE", "starting_structure": "a measured one from the Crystallography Open Database", "before_relaxation": {"space_group": "Pm-3m", "cell": {"a": 3.164}, "sites": [["Hf", "1a", 0, 0, 0], ["Co", "1b", 0.5, 0.5, 0.5]]}}, "values": {"volume_Å3_per_atom": 16.23, "density_g_per_cm3": 12.15, "formation_energy_eV_per_atom": -0.378, "band_gap_eV": 0.0, "magnetic_order": "ferromagnetic", "net_spin_moment_μB_per_formula_unit": 0.94, "largest_atomic_spin_moment_μB": 1.13}, "measured": ["Measured at an unlisted temperature: a = 3.164 Å (Journal of the Less-Common Metals 64, 277, 1979; COD 1525530). The relaxed volume is 2.5% larger."], "notes_on_the_results": {"notes": ["Relaxed HfCo: space group Pm-3m, 2 atoms in the primitive cell, 16.23 Å³ per atom, 12.15 g/cm³", "Neighbours: Hf has 8 Co at 2.76 Å and 6 Hf at 3.19 Å. Co has 8 Hf at 2.76 Å and 6 Co at 3.19 Å.", "Formation energy: −0.378 eV per atom, from hcp Hf (space group P6_3/mmc) and ferromagnetic hcp Co (space group P6_3/mmc).", "Magnetism: ferromagnetic, with a net moment of 0.94 μB per formula unit (μ₀M = 0.339 T). The moments within atomic spheres, whose radii are about 0.4 of each atom's shortest bond and so grow with it, are Hf −0.07, Co 1.13 μB.", "This is the lowest state found from seven collinear starts. On the structure relaxed from parallel spins, rougher runs with fewer k-points give the states these energies in meV per Co, by the share of Co–Co pairs that are opposed: parallel, 0; 1/6 at 3.19 Å, +11.7; all at 3.19 Å (0.8 μB on Co), +35; 1/3 at 3.19 Å, +42. With each relaxed and with the full k-points, the best other state lies 6.4 meV per Co higher. The best other state turns over less often than the simplest orders do, as with two layers up and two down, or unevenly, as with one spin in four. The lowest of those simplest orders lies at +38 meV per Co with the full k-points. The list leaves out further states, from +42 up.", "Band gap (revPBE): none, so it is a metal. The density of states at the Fermi level, averaged over about 0.1 eV, is 0.50 per eV per atom. Its spin polarisation is 56%, in favour of the majority spin."]}, "run_times": {"this_calculation": ["revPBE single point, 9 runs: from 1 s (2 atoms, 250 k-points, spin-polarised) to 20 s (8 atoms, 512 k-points, spin-polarised, light settings) on 4 vCPUs, summing to 65 s.", "revPBE single point (8 atoms, 1,728 k-points, spin-polarised): 15 s on 16 vCPUs (AMD EPYC).", "revPBE relaxation, 5 runs (spin-polarised): from 8 s (4 atoms, 8×8×8 k-mesh, 4 steps) to 65 s (8 atoms, 256 k-points, 8 steps) on 4 vCPUs, summing to 2.9 min.", "revPBE single point with band energies (2 atoms, 6,912 k-points, bands at 231 k-points, spin-polarised): 16 s on 4 vCPUs (Intel Xeon).", "Together these used 21 vCPU-minutes."]}}